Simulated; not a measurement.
{"material": "amorphous SiO₂/largely crystalline HfO₂ with an oxide layer of 50% Bi and 50% Zr", "family": "dipole layers between amorphous silica and largely crystalline hafnia", "design": {"dopant": "Bi", "codopant": "Zr", "share": 50}, "added_cations_1e14_per_cm2": {"Bi": 3.63, "Zr": 3.63}, "method": "Learned potentials made this structure. NEP89 quenched the two films, and PET-MAD relaxed them, and then, with every mass set to 25 u, melted the middle of the stack at 5000 K, held it at 3200 K for 4.5 ps, cooled it to 1400 K in 9 ps and then to 100 K, and relaxed it. r²SCAN at 500 eV (PAW, Γ point, dipole correction) then relaxed it for up to 12 steps, towards 0.12 eV/Å. Atoms tagged 0 stayed where the potentials put them, and those tagged 2 moved as one body. The undoped stacks' and crystalline oxides' values were calculated beforehand in the DFT code, with the same PAW files. A threshold shift is the vacuum step of a blank, which is the same stack with a layer of HfO₂, less this stack's.", "check_against_measurements": "This method missed its check: for six elements, differences between mean shifts were 0.32 V off, where 0.25 was allowed and predicting no change gives 0.44. That supports a large change's direction, and not its size. The other quantities are unchecked. No measured shift was compared for Bi. No measured shift was compared for Zr.", "limits": "There is no silicon channel, gate metal or fixed charge, and the layer was put at the interface by hand. The potentials have no explicit long-range electrostatics. PET-MAD's energies favour large dipoles more than r²SCAN's do, so it probably exaggerates differences between layers. The slab's free faces can set its gap. The melt's height is fixed by an assumed volume for each oxide, which the added thickness mostly repeats.", "note": "This is one small glass. Its step scatters from glass to glass by 0.6 to 1.2 V, depending on the layer, so only the mean of many is a prediction. A state's shares are as the DFT code divides it among the atoms, and another division would give other shares.", "zero_of_the_shifts": "The blank only adds HfO₂ to HfO₂, which should shift nothing, yet its vacuum step lies 0.26 ± 0.05 V from that of the stack with no layer, for an unknown cause. So the zero of these shifts is unsure by about that much, and those from the blank were mostly more negative than the measured ones.", "threshold_shift_of_all_cells_V": {"mean": -0.333, "standard_error": 0.068, "cells": 127, "mean_from_the_stack_with_no_layer": -0.069}, "r2SCAN": {"vacuum_step_hafnia_less_silica_eV": -1.663, "slab_gap_eV": 4.296, "highest_filled_state_shares": {"Si": 0.01, "O": 0.81, "Hf": 0.02, "Zr": 0.02, "Bi": 0.14}, "lowest_empty_state_shares": {"Si": 0.0, "O": 0.4, "Hf": 0.51, "Zr": 0.01, "Bi": 0.08}, "threshold_shift_V": 0.245, "largest_force_left_eV_per_angstrom": 0.076, "dopants": {"Bi": {"effective_coordination_number": 3.54, "oxygen_bond_angstrom": 2.197, "share_of_its_oxygens_on_Si": 0.29, "share_of_its_oxygens_on_Hf": 0.5}, "Zr": {"effective_coordination_number": 4.9, "oxygen_bond_angstrom": 2.047, "share_of_its_oxygens_on_Si": 0.19, "share_of_its_oxygens_on_Hf": 0.62}}, "Si_O_Si_bridges": 43, "oxygens_on_one_Si": 10, "O_O_bonds": 0}, "structure_from_the_learned_potentials": {"cell_angstrom": [10.5, 10.5, 29.0], "elements": "Si O O Si Si Si Si O O Si Si O Si O O O O O O Si O O Si O O O O Si O Si O Si O O O O O O Si O O O Si O Si O Si Si O Si O Si Si O O Si O O O O O O O Si O Si O O O O O O O O O Hf Hf Hf O O O Hf O Hf O Hf O Hf Hf Hf O O O Hf O O Hf Hf O O Hf Hf O O O Hf O O Hf O O Hf O O O O O Hf Hf O O Hf O O Hf O O Hf Hf O O O O O O O O O O O Hf O O O O O O Zr Zr Bi O O Bi O O Zr Bi O O O O O Bi O Zr O", "tags": "0001100000110101011101100110010111110111010011111000110111100100101010101212122222122221221121121121212111221112112121221122122221112112112111221111111111111111111111", "positions_angstrom": [[0.76, 0.581, 5.709], [4.452, 4.374, 7.875], [8.65, 3.185, 6.598], [3.77, 3.638, 11.852], [10.026, 5.26, 10.108], [4.683, 7.5, 6.409], [5.706, 1.906, 5.802], [0.191, 9.733, 6.416], [2.17, 0.05, 5.057], [8.631, 1.666, 6.009], [6.3, 6.998, 10.37], [4.697, 7.179, 10.152], [9.533, 9.768, 7.558], [4.911, 6.892, 18.157], [4.379, 6.017, 5.796], [0.765, 4.565, 10.945], [1.183, 1.844, 6.634], [2.94, 10.233, 11.479], [6.451, 5.738, 11.374], [8.063, 1.663, 11.92], [5.341, 3.475, 5.537], [5.51, 10.124, 9.347], [7.634, 4.784, 11.986], [3.704, 10.429, 7.312], [3.813, 7.754, 7.764], [2.714, 1.188, 19.044], [10.464, 6.816, 9.775], [9.352, 4.511, 7.202], [2.787, 3.875, 5.898], [1.345, 5.302, 12.289], [4.206, 8.718, 5.418], [9.634, 5.998, 16.844], [9.957, 10.044, 9.076], [7.602, 4.892, 13.621], [7.776, 3.218, 11.526], [7.099, 0.729, 11.012], [7.197, 1.58, 5.259], [5.411, 9.876, 12.302], [3.251, 4.335, 8.951], [5.16, 3.566, 12.615], [8.646, 0.603, 7.252], [3.991, 3.957, 10.305], [1.56, 3.396, 6.846], [2.054, 3.38, 8.391], [3.378, 7.263, 9.226], [9.326, 7.041, 15.587], [0.902, 7.798, 10.712], [2.727, 1.093, 10.651], [2.215, 8.199, 9.834], [7.62, 7.162, 7.557], [9.89, 1.242, 5.016], [4.726, 0.668, 8.342], [6.178, 9.919, 10.853], [1.208, 1.054, 10.144], [8.622, 8.436, 7.554], [10.444, 0.106, 10.507], [7.101, 6.666, 8.999], [3.749, 1.408, 9.432], [2.974, 2.198, 11.867], [9.582, 4.357, 8.798], [0.354, 4.46, 6.567], [0.256, 9.185, 11.264], [4.675, 0.869, 5.082], [4.265, 4.461, 6.251], [6.892, 8.456, 10.799], [3.661, 10.243, 5.687], [2.65, 5.822, 9.097], [8.454, 5.859, 6.973], [1.308, 6.912, 12.026], [5.608, 1.663, 7.419], [9.522, 1.071, 11.439], [6.298, 7.531, 6.67], [9.687, 5.008, 20.267], [6.604, 1.512, 23.982], [7.053, 3.685, 19.059], [5.166, 1.511, 22.456], [6.444, 8.452, 18.538], [10.422, 5.006, 22.452], [6.279, 10.26, 22.169], [9.049, 5.005, 23.92], [3.753, 6.766, 21.976], [10.416, 1.51, 22.453], [4.792, 3.209, 18.065], [5.164, 8.512, 22.462], [3.751, 10.264, 21.974], [7.752, 10.259, 23.554], [9.011, 3.251, 21.968], [2.728, 8.527, 15.909], [7.754, 6.758, 23.554], [7.755, 3.256, 23.552], [1.23, 2.122, 16.477], [3.025, 9.187, 17.771], [3.793, 8.516, 23.934], [8.871, 6.857, 19.95], [2.667, 6.594, 15.418], [9.005, 6.761, 21.969], [3.688, 6.89, 19.792], [9.023, 10.248, 19.793], [1.352, 8.511, 23.981], [4.388, 8.877, 14.663], [2.502, 6.761, 23.558], [8.809, 3.185, 19.838], [6.288, 3.259, 22.161], [10.235, 1.541, 20.333], [9.532, 2.732, 18.071], [3.637, 3.15, 19.773], [1.038, 3.258, 22.161], [6.61, 5.007, 23.982], [3.84, 10.184, 19.72], [8.05, 9.796, 18.025], [7.186, 6.457, 19.007], [2.504, 3.258, 23.555], [4.564, 1.278, 14.319], [5.057, 8.472, 20.245], [1.031, 6.76, 22.168], [4.572, 5.011, 20.135], [1.029, 10.262, 22.168], [1.202, 8.388, 18.68], [2.5, 10.262, 23.558], [9.045, 8.511, 23.924], [7.027, 1.81, 16.538], [6.022, 5.125, 17.982], [3.795, 1.511, 23.93], [3.76, 3.257, 21.972], [9.297, 8.962, 16.638], [6.28, 6.762, 22.17], [1.358, 5.008, 23.981], [10.416, 8.511, 22.454], [5.171, 5.008, 22.457], [0.029, 10.232, 18.34], [3.393, 3.471, 15.312], [10.268, 8.444, 20.292], [9.001, 10.261, 21.967], [4.914, 1.53, 20.305], [5.421, 10.302, 18.353], [6.605, 8.51, 23.984], [1.823, 3.544, 19.217], [8.205, 5.23, 16.879], [1.352, 1.514, 23.982], [7.73, 8.62, 20.135], [7.381, 6.293, 15.111], [9.785, 7.111, 18.098], [3.798, 5.01, 23.926], [9.045, 1.505, 23.927], [2.886, 4.82, 12.524], [7.706, 1.327, 19.834], [2.504, 8.719, 20.2], [3.669, 10.343, 13.309], [1.866, 4.864, 15.331], [3.176, 1.429, 16.206], [0.41, 5.072, 16.668], [7.106, 8.1, 16.479], [8.86, 1.948, 15.451], [6.996, 7.671, 13.776], [0.692, 4.898, 13.711], [0.833, 1.949, 18.467], [5.546, 3.249, 14.626], [5.823, 5.317, 15.985], [0.815, 8.495, 16.572], [8.927, 5.456, 11.274], [2.062, 6.609, 18.765], [2.278, 10.277, 14.876], [6.49, 9.462, 14.568], [7.814, 1.548, 13.531], [6.317, 1.705, 18.424], [9.096, 10.378, 15.372]]}, "structure_after_r2SCAN": {"cell_angstrom": [10.5, 10.5, 29.0], "elements": "Si O O Si Si Si Si O O Si Si O Si O O O O O O Si O O Si O O O O Si O Si O Si O O O O O O Si O O O Si O Si O Si Si O Si O Si Si O O Si O O O O O O O Si O Si O O O O O O O O O Hf Hf Hf O O O Hf O Hf O Hf O Hf Hf Hf O O O Hf O O Hf Hf O O Hf Hf O O O Hf O O Hf O O Hf O O O O O Hf Hf O O Hf O O Hf O O Hf Hf O O O O O O O O O O O Hf O O O O O O Zr Zr Bi O O Bi O O Zr Bi O O O O O Bi O Zr O", "tags": "0001100000110101011101100110010111110111010011111000110111100100101010101212122222122221221121121121212111221112112121221122122221112112112111221111111111111111111111", "positions_angstrom": [[0.76, 0.581, 5.709], [4.452, 4.374, 7.875], [8.65, 3.185, 6.598], [3.779, 3.556, 11.854], [10.052, 5.238, 10.089], [4.683, 7.5, 6.409], [5.706, 1.906, 5.802], [0.191, 9.733, 6.416], [2.17, 0.05, 5.057], [8.631, 1.666, 6.009], [6.31, 6.93, 10.328], [4.705, 7.162, 10.162], [9.533, 9.768, 7.558], [5.086, 6.612, 17.946], [4.379, 6.017, 5.796], [0.802, 4.521, 10.888], [1.183, 1.844, 6.634], [3.068, 10.144, 11.335], [6.464, 5.641, 11.292], [8.114, 1.6, 11.808], [5.341, 3.475, 5.537], [5.52, 10.087, 9.293], [7.65, 4.675, 11.872], [3.704, 10.429, 7.312], [3.813, 7.754, 7.764], [2.909, 0.896, 18.762], [10.471, 6.796, 9.773], [9.352, 4.511, 7.202], [2.787, 3.875, 5.898], [1.339, 5.223, 12.258], [4.206, 8.718, 5.418], [9.776, 5.719, 16.603], [9.98, 10.005, 9.073], [7.628, 4.684, 13.503], [7.802, 3.131, 11.355], [7.201, 0.637, 10.884], [7.197, 1.58, 5.259], [5.543, 9.763, 12.21], [3.247, 4.33, 8.946], [5.202, 3.488, 12.545], [8.646, 0.603, 7.252], [3.938, 3.951, 10.322], [1.56, 3.396, 6.846], [2.054, 3.38, 8.391], [3.391, 7.25, 9.221], [9.457, 6.778, 15.365], [0.928, 7.751, 10.708], [2.775, 1.042, 10.614], [2.223, 8.175, 9.826], [7.62, 7.162, 7.557], [9.89, 1.242, 5.016], [4.726, 0.668, 8.342], [6.265, 9.841, 10.743], [1.259, 0.995, 10.121], [8.622, 8.436, 7.554], [10.498, 0.052, 10.492], [7.073, 6.581, 8.95], [3.791, 1.44, 9.421], [3.004, 2.104, 11.866], [9.582, 4.357, 8.798], [0.354, 4.46, 6.567], [0.294, 9.14, 11.273], [4.675, 0.869, 5.082], [4.265, 4.461, 6.251], [6.972, 8.38, 10.686], [3.661, 10.243, 5.687], [2.654, 5.818, 9.086], [8.454, 5.859, 6.973], [1.363, 6.836, 12.0], [5.608, 1.663, 7.419], [9.597, 1.03, 11.422], [6.298, 7.531, 6.67], [9.86, 4.713, 20.028], [6.77, 1.215, 23.744], [7.224, 3.379, 18.852], [5.332, 1.214, 22.218], [6.621, 8.168, 18.326], [10.588, 4.709, 22.214], [6.444, 9.963, 21.931], [9.215, 4.708, 23.682], [3.918, 6.469, 21.739], [10.582, 1.213, 22.215], [4.966, 2.898, 17.833], [5.33, 8.215, 22.224], [3.916, 9.967, 21.736], [7.917, 9.962, 23.316], [9.176, 2.954, 21.731], [2.88, 8.29, 15.69], [7.92, 6.461, 23.316], [7.921, 2.958, 23.314], [1.393, 1.868, 16.271], [3.209, 8.873, 17.558], [3.959, 8.219, 23.696], [9.052, 6.562, 19.709], [2.822, 6.359, 15.201], [9.17, 6.464, 21.732], [3.855, 6.601, 19.557], [9.205, 9.959, 19.564], [1.518, 8.214, 23.743], [4.545, 8.694, 14.486], [2.667, 6.464, 23.321], [8.984, 2.896, 19.603], [6.453, 2.962, 21.923], [10.413, 1.253, 20.1], [9.688, 2.408, 17.828], [3.807, 2.847, 19.542], [1.204, 2.961, 21.923], [6.776, 4.71, 23.744], [4.008, 9.886, 19.482], [8.221, 9.543, 17.81], [7.357, 6.16, 18.806], [2.669, 2.961, 23.317], [4.71, 1.08, 14.178], [5.228, 8.188, 20.022], [1.196, 6.463, 21.93], [4.748, 4.71, 19.886], [1.194, 9.964, 21.93], [1.369, 8.075, 18.446], [2.665, 9.965, 23.32], [9.211, 8.213, 23.686], [7.218, 1.548, 16.361], [6.185, 4.834, 17.799], [3.96, 1.214, 23.692], [3.926, 2.96, 21.735], [9.458, 8.712, 16.405], [6.445, 6.464, 21.933], [1.524, 4.711, 23.743], [10.581, 8.214, 22.216], [5.336, 4.711, 22.219], [0.212, 9.944, 18.12], [3.554, 3.253, 15.172], [10.449, 8.146, 20.059], [9.167, 9.964, 21.729], [5.08, 1.229, 20.075], [5.59, 10.002, 18.13], [6.771, 8.213, 23.746], [1.982, 3.228, 19.03], [8.348, 4.946, 16.658], [1.518, 1.217, 23.745], [7.917, 8.329, 19.906], [7.471, 6.122, 14.954], [9.938, 6.836, 17.855], [3.964, 4.712, 23.688], [9.21, 1.208, 23.689], [2.862, 4.683, 12.597], [7.885, 1.039, 19.637], [2.673, 8.422, 19.964], [3.761, 10.189, 13.179], [2.022, 4.633, 15.111], [3.364, 1.23, 16.047], [0.563, 4.801, 16.458], [7.259, 7.852, 16.287], [9.043, 1.736, 15.308], [7.099, 7.463, 13.571], [0.636, 4.787, 13.635], [1.006, 1.644, 18.245], [5.743, 3.048, 14.494], [5.944, 5.076, 15.812], [0.972, 8.228, 16.343], [8.958, 5.401, 11.259], [2.219, 6.297, 18.554], [2.396, 10.054, 14.703], [6.622, 9.28, 14.323], [7.846, 1.489, 13.414], [6.5, 1.395, 18.225], [9.268, 10.156, 15.16]]}, "run_times": ["melt and quench of 2 cells with the learned potential PET-MAD, 64 runs (166 atoms): 2,964 to 5,564 s each on 4 vCPUs (AMD EPYC).", "r²SCAN relaxation, 128 runs (166 atoms): 110 to 725 s each on 16 vCPUs (AMD EPYC, Intel Xeon).", "HSE06 single point, 4 runs (166 atoms): 494 to 808 s each on 16 vCPUs (AMD EPYC, Intel Xeon)."]}